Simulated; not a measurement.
{"formula": "TbCuPb", "space_group": "P6_3mc", "property": "plasma frequency and Fermi velocity", "method": {"name": "r²SCAN", "program": "Our DFT code and BoltzTraP2 26.3.1", "known_error": "In our tests on 28 metals, its plasma frequencies missed the measured ones by 13% in the median and were mostly too high, most of all in the magnets Fe and FeSn, at 1.7 and 2.6 times the measured."}, "notes": ["BoltzTraP2 interpolated the bands from 308 irreducible k-points. The sums over the Fermi surface are at 300 K, without spin–orbit coupling. The plasma frequency is Drude's, unscreened. All electrons are taken to have one mean free path λ, which isn't calculated. Correlations that make electrons heavier are left out.", "The remaining notes are on the crystal's structure and ground state.", "A real form can lie above another if it is made at high pressure or temperature. DFT can also misrank two forms, as r²SCAN puts rutile above anatase, and hcp Co above bcc.", "Tb is calculated as trivalent, with its 4f electrons held in the core, so their moment and levels are left out. Its PAW file is pslibrary's, regenerated with an added f projector that was set by agreement with VASP.", "The ground state's values with spin–orbit coupling are our DFT code's without it, plus the changes that VASP finds in r²SCAN, since our DFT code can't add it with our PAW files that hold 4f electrons in the core."], "structure": {"cell": {"a": 4.58, "c": 7.401}, "sites": [["Tb", "2a", 0, 0, 0], ["Cu", "2b", "1/3", "2/3", 0.1707], ["Pb", "2b", "1/3", "2/3", 0.7696]], "relaxed_in": "r²SCAN", "starting_structure": "a calculated one from the Materials Project"}, "values": {"plasma_frequency_eV": 1.98, "rms_fermi_velocity_1e5_m_per_s": 5.28, "resistivity_times_mean_free_path_1e-16_ohm_m2": 75.4, "lowest_plasma_frequency_eV": 1.33, "highest_plasma_frequency_eV": 2.23, "resistivity_times_mean_free_path_along_best_axis_1e-16_ohm_m2": 61.9, "resistivity_times_mean_free_path_along_worst_axis_1e-16_ohm_m2": 134}, "ground_state": {"method": "r²SCAN", "program": "our DFT code", "energy_above_hull_meV_per_atom": 27, "magnetic_order_without_4f_moments": "none"}, "notes_on_the_results": {"notes": ["The plasma frequency is 2.23 eV in the ab plane and 1.33 along c, with a root mean square of 1.98. On their own k-mesh, these sums have 0.12 states per eV and atom at the Fermi level.", "The resistivity times λ is 61.9 × 10⁻¹⁶ Ω m² in the ab plane and 134 along c, with a harmonic mean of 75.4.", "The remaining notes are on the crystal's structure and ground state.", "The crystal lies 27 meV per atom above another structure of this formula, one built by analogy with a form of TbAuPb, in space group F-43m."]}, "run_times": {"this_property": ["Our DFT code, r²SCAN single point with band energies, 2 runs (6 atoms, 486 k-points): 24 s (bands at 56 k-points) and 30 s (bands at 120 k-points) on 4 vCPUs (AMD EPYC).", "Our DFT code, r²SCAN single point with band energies, 3 runs (6 atoms, 486 k-points): from 9 s to 12 s (both of those: bands at 320 k-points) on 16 vCPUs (AMD EPYC), summing to 30 s.", "BoltzTraP2, band interpolation and Boltzmann transport, 3 runs (6 atoms, 4 bands): from 6 s (120 irreducible k-points) to 7 s (56 irreducible k-points) on 4 vCPUs (AMD EPYC), summing to 19 s.", "Together these used 13 vCPU-minutes."]}}